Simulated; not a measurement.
{"series": "X–H + HCl → X–Cl + H₂ (X is the site's own atom), at the dangling bond that H127 leaves in a stack of SiO₂ on Si(110), and in stacks of the same bonding, by the channel's share of Ge", "what_changes": "the channel's share of Ge", "about": "These values are gathered from the members' own records, and the series may have further members that aren't given here. A pair of members is compared in the methods that have both. The methods disagree on it if two put it in opposite orders, each by more than any stated margin, and it's otherwise too close to tell if one is within that margin. Signs are counted likewise. A percentage is null where the mean size is within the margin. Agreement between methods doesn't show that they're right.", "quantities": [{"quantity": "the barrier from the start, in eV", "methods_and_checks": ["Plane-wave PAW DFT, with waves that fade out about a cutoff of 510 eV and end at 561, the one k-point (¼, ¼, ¼) and 0.01 eV of Gaussian smearing. A learned potential proposed each route, and r²SCAN and HSE06 each relaxed its ends and its elastic band, unless a member's note says otherwise. The other hybrids are single points on HSE06's path, and the other functionals on r²SCAN's. Each member has its own lowest route, so the partner atoms can differ, as well as what the series changes. A route has a start and an end. Each is this route's own local minimum, with the reactants or the products side by side, and their lowest form can lie well under it. A site alone was relaxed once from the clean stack's structure, with no search for lower forms. Against 10 measured activation energies of H₂'s reaction with dangling bonds and of the H's loss, with zero-point terms, HSE06 was 0.35 eV off on average (16% of their size). That missed our marks, but beat predicting no change between like cases. The others' mean misses were: HISS 0.36 eV (17%), r²SCAN 0.39 eV (18%). At the Si and Ge of a channel, its barriers counted from H₂ in the gas were on average 0.33 eV too low (21%), and its energies to free an H atom 0.48 eV too high (18%). Some of the measured barriers count from H₂ dissolved in the oxide, which could move that first error by 0.1 eV (6%) either way. Those are all in Si, SiGe, SiC or SiO₂, and no other material's, passivant's or step's energy was checked."], "members": [{"member": "0%: a dangling bond on Si, backed by three O, with Si", "note": "In r²SCAN another route's start, with the reactants placed otherwise, lies 0.51 eV under this one's, so the barrier from there is that much higher.", "HSE06": 1.04, "HISS": 1.2, "r²SCAN": 1.0, "r²SCAN+rVV10": 1.0, "RPBE": 0.89}, {"member": "25%: a dangling bond on Si, backed by three O, with Si₀.₇₅Ge₀.₂₅", "note": "In HSE06 the program warned that an end may lie above its minimum, which would make the barrier from it too low. In r²SCAN another route's start, with the reactants placed otherwise, lies 0.53 eV under this one's, so the barrier from there is that much higher.", "HSE06": 1.01, "HISS": 1.16, "r²SCAN": 0.99, "r²SCAN+rVV10": 0.99, "RPBE": 0.88}], "agreement": {"margin": 0.05, "all methods": {"on_each_member's_sign": {"agree": 2, "disagree": 0}, "on_each_pair's_order": {"agree": 0, "disagree": 0, "too_close_to_tell": 1}}, "HISS against HSE06": {"on_each_member's_sign": {"agree": 2, "disagree": 0}, "on_each_pair's_order": {"agree": 0, "disagree": 0, "too_close_to_tell": 1}, "mean_difference": 0.155, "mean_absolute_difference_as_percent_of_the_mean_size": 15.1, "mean_absolute_difference_in_changes_between_members_as_percent_of_their_mean_size": null}, "r²SCAN against HSE06": {"on_each_member's_sign": {"agree": 2, "disagree": 0}, "on_each_pair's_order": {"agree": 0, "disagree": 0, "too_close_to_tell": 1}, "mean_difference": -0.03, "mean_absolute_difference_as_percent_of_the_mean_size": 2.9, "mean_absolute_difference_in_changes_between_members_as_percent_of_their_mean_size": null}, "r²SCAN+rVV10 against HSE06": {"on_each_member's_sign": {"agree": 2, "disagree": 0}, "on_each_pair's_order": {"agree": 0, "disagree": 0, "too_close_to_tell": 1}, "mean_difference": -0.03, "mean_absolute_difference_as_percent_of_the_mean_size": 2.9, "mean_absolute_difference_in_changes_between_members_as_percent_of_their_mean_size": null}, "RPBE against HSE06": {"on_each_member's_sign": {"agree": 2, "disagree": 0}, "on_each_pair's_order": {"agree": 0, "disagree": 0, "too_close_to_tell": 1}, "mean_difference": -0.14, "mean_absolute_difference_as_percent_of_the_mean_size": 13.7, "mean_absolute_difference_in_changes_between_members_as_percent_of_their_mean_size": null}}}, {"quantity": "the reverse barrier, in eV", "methods_and_checks": ["Plane-wave PAW DFT, with waves that fade out about a cutoff of 510 eV and end at 561, the one k-point (¼, ¼, ¼) and 0.01 eV of Gaussian smearing. A learned potential proposed each route, and r²SCAN and HSE06 each relaxed its ends and its elastic band, unless a member's note says otherwise. The other hybrids are single points on HSE06's path, and the other functionals on r²SCAN's. Each member has its own lowest route, so the partner atoms can differ, as well as what the series changes. A route has a start and an end. Each is this route's own local minimum, with the reactants or the products side by side, and their lowest form can lie well under it. A site alone was relaxed once from the clean stack's structure, with no search for lower forms. Against 10 measured activation energies of H₂'s reaction with dangling bonds and of the H's loss, with zero-point terms, HSE06 was 0.35 eV off on average (16% of their size). That missed our marks, but beat predicting no change between like cases. The others' mean misses were: HISS 0.36 eV (17%), r²SCAN 0.39 eV (18%). At the Si and Ge of a channel, its barriers counted from H₂ in the gas were on average 0.33 eV too low (21%), and its energies to free an H atom 0.48 eV too high (18%). Some of the measured barriers count from H₂ dissolved in the oxide, which could move that first error by 0.1 eV (6%) either way. Those are all in Si, SiGe, SiC or SiO₂, and no other material's, passivant's or step's energy was checked."], "members": [{"member": "0%: a dangling bond on Si, backed by three O, with Si", "note": "In r²SCAN another route's start, with the reactants placed otherwise, lies 0.51 eV under this one's, so the barrier from there is that much higher.", "HSE06": 2.56, "HISS": 2.71, "r²SCAN": 2.51, "r²SCAN+rVV10": 2.5, "RPBE": 2.49}, {"member": "25%: a dangling bond on Si, backed by three O, with Si₀.₇₅Ge₀.₂₅", "note": "In HSE06 the program warned that an end may lie above its minimum, which would make the barrier from it too low. In r²SCAN another route's start, with the reactants placed otherwise, lies 0.53 eV under this one's, so the barrier from there is that much higher.", "HSE06": 2.54, "HISS": 2.67, "r²SCAN": 2.51, "r²SCAN+rVV10": 2.5, "RPBE": 2.49}], "agreement": {"margin": 0.05, "all methods": {"on_each_member's_sign": {"agree": 2, "disagree": 0}, "on_each_pair's_order": {"agree": 0, "disagree": 0, "too_close_to_tell": 1}}, "HISS against HSE06": {"on_each_member's_sign": {"agree": 2, "disagree": 0}, "on_each_pair's_order": {"agree": 0, "disagree": 0, "too_close_to_tell": 1}, "mean_difference": 0.14, "mean_absolute_difference_as_percent_of_the_mean_size": 5.5, "mean_absolute_difference_in_changes_between_members_as_percent_of_their_mean_size": null}, "r²SCAN against HSE06": {"on_each_member's_sign": {"agree": 2, "disagree": 0}, "on_each_pair's_order": {"agree": 0, "disagree": 0, "too_close_to_tell": 1}, "mean_difference": -0.04, "mean_absolute_difference_as_percent_of_the_mean_size": 1.6, "mean_absolute_difference_in_changes_between_members_as_percent_of_their_mean_size": null}, "r²SCAN+rVV10 against HSE06": {"on_each_member's_sign": {"agree": 2, "disagree": 0}, "on_each_pair's_order": {"agree": 0, "disagree": 0, "too_close_to_tell": 1}, "mean_difference": -0.05, "mean_absolute_difference_as_percent_of_the_mean_size": 2.0, "mean_absolute_difference_in_changes_between_members_as_percent_of_their_mean_size": null}, "RPBE against HSE06": {"on_each_member's_sign": {"agree": 2, "disagree": 0}, "on_each_pair's_order": {"agree": 0, "disagree": 0, "too_close_to_tell": 1}, "mean_difference": -0.06, "mean_absolute_difference_as_percent_of_the_mean_size": 2.4, "mean_absolute_difference_in_changes_between_members_as_percent_of_their_mean_size": null}}}, {"quantity": "the reaction energy, in eV", "methods_and_checks": ["Plane-wave PAW DFT, with waves that fade out about a cutoff of 510 eV and end at 561, the one k-point (¼, ¼, ¼) and 0.01 eV of Gaussian smearing. A learned potential proposed each route, and r²SCAN and HSE06 each relaxed its ends and its elastic band, unless a member's note says otherwise. The other hybrids are single points on HSE06's path, and the other functionals on r²SCAN's. Each member has its own lowest route, so the partner atoms can differ, as well as what the series changes. A route has a start and an end. Each is this route's own local minimum, with the reactants or the products side by side, and their lowest form can lie well under it. A site alone was relaxed once from the clean stack's structure, with no search for lower forms. Against 10 measured activation energies of H₂'s reaction with dangling bonds and of the H's loss, with zero-point terms, HSE06 was 0.35 eV off on average (16% of their size). That missed our marks, but beat predicting no change between like cases. The others' mean misses were: HISS 0.36 eV (17%), r²SCAN 0.39 eV (18%). At the Si and Ge of a channel, its barriers counted from H₂ in the gas were on average 0.33 eV too low (21%), and its energies to free an H atom 0.48 eV too high (18%). Some of the measured barriers count from H₂ dissolved in the oxide, which could move that first error by 0.1 eV (6%) either way. Those are all in Si, SiGe, SiC or SiO₂, and no other material's, passivant's or step's energy was checked."], "members": [{"member": "0%: a dangling bond on Si, backed by three O, with Si", "note": "In r²SCAN another route's start, with the reactants placed otherwise, lies 0.51 eV under this one's, so the barrier from there is that much higher.", "HSE06": -1.52, "HISS": -1.5, "r²SCAN": -1.51, "r²SCAN+rVV10": -1.49, "RPBE": -1.59}, {"member": "25%: a dangling bond on Si, backed by three O, with Si₀.₇₅Ge₀.₂₅", "note": "In HSE06 the program warned that an end may lie above its minimum, which would make the barrier from it too low. In r²SCAN another route's start, with the reactants placed otherwise, lies 0.53 eV under this one's, so the barrier from there is that much higher.", "HSE06": -1.53, "HISS": -1.51, "r²SCAN": -1.52, "r²SCAN+rVV10": -1.5, "RPBE": -1.61}], "agreement": {"margin": 0.05, "all methods": {"on_each_member's_sign": {"agree": 2, "disagree": 0}, "on_each_pair's_order": {"agree": 0, "disagree": 0, "too_close_to_tell": 1}}, "HISS against HSE06": {"on_each_member's_sign": {"agree": 2, "disagree": 0}, "on_each_pair's_order": {"agree": 0, "disagree": 0, "too_close_to_tell": 1}, "mean_difference": 0.02, "mean_absolute_difference_as_percent_of_the_mean_size": 1.3, "mean_absolute_difference_in_changes_between_members_as_percent_of_their_mean_size": null}, "r²SCAN against HSE06": {"on_each_member's_sign": {"agree": 2, "disagree": 0}, "on_each_pair's_order": {"agree": 0, "disagree": 0, "too_close_to_tell": 1}, "mean_difference": 0.01, "mean_absolute_difference_as_percent_of_the_mean_size": 0.7, "mean_absolute_difference_in_changes_between_members_as_percent_of_their_mean_size": null}, "r²SCAN+rVV10 against HSE06": {"on_each_member's_sign": {"agree": 2, "disagree": 0}, "on_each_pair's_order": {"agree": 0, "disagree": 0, "too_close_to_tell": 1}, "mean_difference": 0.03, "mean_absolute_difference_as_percent_of_the_mean_size": 2.0, "mean_absolute_difference_in_changes_between_members_as_percent_of_their_mean_size": null}, "RPBE against HSE06": {"on_each_member's_sign": {"agree": 2, "disagree": 0}, "on_each_pair's_order": {"agree": 0, "disagree": 0, "too_close_to_tell": 1}, "mean_difference": -0.075, "mean_absolute_difference_as_percent_of_the_mean_size": 4.9, "mean_absolute_difference_in_changes_between_members_as_percent_of_their_mean_size": null}}}, {"quantity": "the top's height over the separated reactants, with the site neutral, any molecule in the gas and any carrier at the band edge of the material that each member names, in eV", "methods_and_checks": ["Plane-wave PAW DFT, with waves that fade out about a cutoff of 510 eV and end at 561, the one k-point (¼, ¼, ¼) and 0.01 eV of Gaussian smearing. A learned potential proposed each route, and r²SCAN and HSE06 each relaxed its ends and its elastic band, unless a member's note says otherwise. The other hybrids are single points on HSE06's path, and the other functionals on r²SCAN's. Each member has its own lowest route, so the partner atoms can differ, as well as what the series changes. A route has a start and an end. Each is this route's own local minimum, with the reactants or the products side by side, and their lowest form can lie well under it. A site alone was relaxed once from the clean stack's structure, with no search for lower forms. Against 10 measured activation energies of H₂'s reaction with dangling bonds and of the H's loss, with zero-point terms, HSE06 was 0.35 eV off on average (16% of their size). That missed our marks, but beat predicting no change between like cases. The others' mean misses were: HISS 0.36 eV (17%), r²SCAN 0.39 eV (18%). At the Si and Ge of a channel, its barriers counted from H₂ in the gas were on average 0.33 eV too low (21%), and its energies to free an H atom 0.48 eV too high (18%). Some of the measured barriers count from H₂ dissolved in the oxide, which could move that first error by 0.1 eV (6%) either way. Those are all in Si, SiGe, SiC or SiO₂, and no other material's, passivant's or step's energy was checked."], "members": [{"member": "0%: a dangling bond on Si, backed by three O, with Si", "note": "In r²SCAN another route's start, with the reactants placed otherwise, lies 0.51 eV under this one's, so the barrier from there is that much higher.", "HSE06": 2.32, "HISS": 2.35, "r²SCAN": 1.98, "r²SCAN+rVV10": 1.68, "RPBE": 2.87}, {"member": "25%: a dangling bond on Si, backed by three O, with Si₀.₇₅Ge₀.₂₅", "note": "In HSE06 the program warned that an end may lie above its minimum, which would make the barrier from it too low. In r²SCAN another route's start, with the reactants placed otherwise, lies 0.53 eV under this one's, so the barrier from there is that much higher.", "HSE06": 2.3, "HISS": 2.31, "r²SCAN": 1.98, "r²SCAN+rVV10": 1.68, "RPBE": 2.87}], "agreement": {"margin": 0.05, "all methods": {"on_each_member's_sign": {"agree": 2, "disagree": 0}, "on_each_pair's_order": {"agree": 0, "disagree": 0, "too_close_to_tell": 1}}, "HISS against HSE06": {"on_each_member's_sign": {"agree": 2, "disagree": 0}, "on_each_pair's_order": {"agree": 0, "disagree": 0, "too_close_to_tell": 1}, "mean_difference": 0.02, "mean_absolute_difference_as_percent_of_the_mean_size": 0.9, "mean_absolute_difference_in_changes_between_members_as_percent_of_their_mean_size": null}, "r²SCAN against HSE06": {"on_each_member's_sign": {"agree": 2, "disagree": 0}, "on_each_pair's_order": {"agree": 0, "disagree": 0, "too_close_to_tell": 1}, "mean_difference": -0.33, "mean_absolute_difference_as_percent_of_the_mean_size": 14.3, "mean_absolute_difference_in_changes_between_members_as_percent_of_their_mean_size": null}, "r²SCAN+rVV10 against HSE06": {"on_each_member's_sign": {"agree": 2, "disagree": 0}, "on_each_pair's_order": {"agree": 0, "disagree": 0, "too_close_to_tell": 1}, "mean_difference": -0.63, "mean_absolute_difference_as_percent_of_the_mean_size": 27.3, "mean_absolute_difference_in_changes_between_members_as_percent_of_their_mean_size": null}, "RPBE against HSE06": {"on_each_member's_sign": {"agree": 2, "disagree": 0}, "on_each_pair's_order": {"agree": 0, "disagree": 0, "too_close_to_tell": 1}, "mean_difference": 0.56, "mean_absolute_difference_as_percent_of_the_mean_size": 24.2, "mean_absolute_difference_in_changes_between_members_as_percent_of_their_mean_size": null}}}, {"quantity": "the reaction energy between the separated reactants and products, in eV", "methods_and_checks": ["Plane-wave PAW DFT, with waves that fade out about a cutoff of 510 eV and end at 561, the one k-point (¼, ¼, ¼) and 0.01 eV of Gaussian smearing. A learned potential proposed each route, and r²SCAN and HSE06 each relaxed its ends and its elastic band, unless a member's note says otherwise. The other hybrids are single points on HSE06's path, and the other functionals on r²SCAN's. Each member has its own lowest route, so the partner atoms can differ, as well as what the series changes. A route has a start and an end. Each is this route's own local minimum, with the reactants or the products side by side, and their lowest form can lie well under it. A site alone was relaxed once from the clean stack's structure, with no search for lower forms. Against 10 measured activation energies of H₂'s reaction with dangling bonds and of the H's loss, with zero-point terms, HSE06 was 0.35 eV off on average (16% of their size). That missed our marks, but beat predicting no change between like cases. The others' mean misses were: HISS 0.36 eV (17%), r²SCAN 0.39 eV (18%). At the Si and Ge of a channel, its barriers counted from H₂ in the gas were on average 0.33 eV too low (21%), and its energies to free an H atom 0.48 eV too high (18%). Some of the measured barriers count from H₂ dissolved in the oxide, which could move that first error by 0.1 eV (6%) either way. Those are all in Si, SiGe, SiC or SiO₂, and no other material's, passivant's or step's energy was checked."], "members": [{"member": "0%: a dangling bond on Si, backed by three O, with Si", "note": "In r²SCAN another route's start, with the reactants placed otherwise, lies 0.51 eV under this one's, so the barrier from there is that much higher.", "HSE06": -0.4, "HISS": -0.48, "r²SCAN": -0.63, "r²SCAN+rVV10": -0.82, "RPBE": 0.0}, {"member": "25%: a dangling bond on Si, backed by three O, with Si₀.₇₅Ge₀.₂₅", "note": "In HSE06 the program warned that an end may lie above its minimum, which would make the barrier from it too low. In r²SCAN another route's start, with the reactants placed otherwise, lies 0.53 eV under this one's, so the barrier from there is that much higher.", "HSE06": -0.4, "HISS": -0.48, "r²SCAN": -0.64, "r²SCAN+rVV10": -0.83, "RPBE": 0.0}], "agreement": {"margin": 0.05, "all methods": {"on_each_member's_sign": {"agree": 0, "disagree": 0, "too_close_to_tell": 2}, "on_each_pair's_order": {"agree": 0, "disagree": 0, "too_close_to_tell": 1}}, "HISS against HSE06": {"on_each_member's_sign": {"agree": 2, "disagree": 0}, "on_each_pair's_order": {"agree": 0, "disagree": 0, "too_close_to_tell": 1}, "mean_difference": -0.08, "mean_absolute_difference_as_percent_of_the_mean_size": 20.0, "mean_absolute_difference_in_changes_between_members_as_percent_of_their_mean_size": null}, "r²SCAN against HSE06": {"on_each_member's_sign": {"agree": 2, "disagree": 0}, "on_each_pair's_order": {"agree": 0, "disagree": 0, "too_close_to_tell": 1}, "mean_difference": -0.235, "mean_absolute_difference_as_percent_of_the_mean_size": 58.8, "mean_absolute_difference_in_changes_between_members_as_percent_of_their_mean_size": null}, "r²SCAN+rVV10 against HSE06": {"on_each_member's_sign": {"agree": 2, "disagree": 0}, "on_each_pair's_order": {"agree": 0, "disagree": 0, "too_close_to_tell": 1}, "mean_difference": -0.425, "mean_absolute_difference_as_percent_of_the_mean_size": 106.2, "mean_absolute_difference_in_changes_between_members_as_percent_of_their_mean_size": null}, "RPBE against HSE06": {"on_each_member's_sign": {"agree": 0, "disagree": 0, "too_close_to_tell": 2}, "on_each_pair's_order": {"agree": 0, "disagree": 0, "too_close_to_tell": 1}, "mean_difference": 0.4, "mean_absolute_difference_as_percent_of_the_mean_size": 100.0, "mean_absolute_difference_in_changes_between_members_as_percent_of_their_mean_size": null}}}]}